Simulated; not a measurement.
{"formula": "AgAlO2", "space_group": "R-3m", "property": "point defect", "of": {"defect": "C on O's site"}, "method": {"name": "DD-RSH-CAM supercell at one k-point, with the atoms held where r²SCAN left them after a search in PBEsol, and corrected for its size", "program": "VASP 6.6.1, with our DFT code for the band gap and the permittivities, and pydefect 0.10.1 for the correction", "known_error": "Four deep acceptors' levels were 0.4 to 1.2 eV deeper than measured."}, "notes": ["Charges from +4 to −2 were calculated, in a supercell of 72 atoms whose images lie 9.5 Å apart. There, at one mean-value k-point, away from Γ, VASP relaxed 22 defect structures with PBEsol, and then, with r²SCAN, the best at each charge that the defect held. A relaxation stops, often at its first step in the second functional, once it is predicted to gain under 4 meV more in the first or 8 meV in the second, and that gain is counted. One that runs out of steps may have up to 50 meV left. The size correction (after Kumagai and Oba) uses a static permittivity of 8.1 to 11.0 by axis.", "In our tests on nine oxides of Zn, Cd or main-group metals, DD-RSH-CAM's gap was always wider than the measured one, by 0.7 eV on average. So this gap may be too wide, and levels may lie nearer one edge or both than is given.", "The remaining notes are on the crystal's structure and ground state.", "r²SCAN puts Cu's and Ag's filled d levels too high, so such a compound's gap is typically 0.8 to 1.5 eV too narrow, and can close."], "caution": "Some of these results are doubtful; see the notes after them.", "structure": {"cell": {"a": 2.88, "c": 18.39}, "sites": [["Ag", "3a", 0, 0, 0], ["Al", "3b", 0, 0, 0.5], ["O", "6c", 0, 0, 0.1148]], "relaxed_in": "r²SCAN", "starting_structure": "a calculated one from the Materials Cloud three-dimensional crystals database, as copied in the data set Massive Atomic Diversity"}, "values": {"host_band_gap_eV": 3.49, "stable_charges": [4, 1, 0, -1], "further_charges_may_be_stable": true, "transition_levels": [{"charges": "+4/+1", "above_valence_band_eV": 0.66, "below_conduction_band_eV": 2.83}, {"charges": "+1/0", "above_valence_band_eV": 1.18, "below_conduction_band_eV": 2.32}, {"charges": "0/-1", "above_valence_band_eV": 3.01, "below_conduction_band_eV": 0.49}]}, "ground_state": {"method": "r²SCAN", "program": "our DFT code", "energy_above_hull_meV_per_atom": 0, "magnetic_order": "none"}, "notes_on_the_results": {"notes": ["VASP then ran DD-RSH-CAM on eight of the defect's structures and on the perfect cell, with the atoms held. Those are the states that were stable in r²SCAN or might become so, and the hybrid hasn't tested any other charge. The valence-band top is the perfect cell's highest level, moved by r²SCAN's step from its k-point to the true top, and the gap of 3.5 eV is DD-RSH-CAM's by our DFT code. DD-RSH-CAM's share of exact exchange falls from 100% at short range to 19% at long range, which is the inverse of the crystal's electronic permittivity, and is half way between at 0.3 Å.", "As the Fermi level rises through the gap, the defect's charge goes from +4 to +1, then 0, then −1. (+4/+1) lies 0.66 eV above the valence-band top and 2.83 eV below the conduction-band bottom. It takes more than one electron at once (negative U), and there the charge +3 lies 0.35 eV higher and +2 lies 1.45 eV higher. (+1/0) lies 1.18 eV above the valence-band top and 2.32 eV below the conduction-band bottom. (0/−1) lies 3.01 eV above the valence-band top and 0.49 eV below the conduction-band bottom.", "Counting from the valence-band top, the study from r²SCAN's energies, in HSE06's gap of 2.8 eV, has (+1/0) at 0.92 eV; (0/−1) at 2.32 eV. That puts (+1/0) 1.88 eV and (0/−1) 0.48 eV below HSE06's conduction-band bottom.", "At a charge of −1, with one unpaired electron and 60% of the atoms' spin on one C, it has 1 Ag at 1.96 Å and 3 Al at 2.00 to 2.10 Å, where O had 3 Al at 1.92 Å and 1 Ag at 2.11 Å, and lies 0.3 Å off the site. At a charge of 0, with two unpaired electrons and 66% of the atoms' spin on one C, it has 1 Ag at 1.97 Å and 3 Al at 2.17 Å, where O had 3 Al at 1.92 Å and 1 Ag at 2.11 Å, and lies 0.3 Å off the site. At a charge of +1, with three unpaired electrons and 50% of the atoms' spin on one C, it has 1 Ag at 1.96 Å and 3 Al at 2.19 Å, where O had 3 Al at 1.92 Å and 1 Ag at 2.11 Å, and lies 0.3 Å off the site. At a charge of +4, it has 1 O at 1.22 Å and 1 Ag at 1.99 Å, where O had 3 Al at 1.92 Å and 1 Ag at 2.11 Å, and lies 1.6 Å off the site, and one O atom has moved 2.9 Å towards the defect's site.", "At a charge of +3, DD-RSH-CAM leaves a force of 3.3 eV/Å, net of any in the perfect cell, on an atom of a localised state that misses being stable by 0.35 eV, so that state might gain up to some tenths of an eV by relaxing.", "No charge more positive than +4 was calculated, though it may reach one, so a level may be missing. Each charge's spin was chosen in PBEsol, at a k-point that splits degenerate levels, so a higher one may be the true one. Only the nearest neighbours are listed, so longer bonds may be left out."]}, "run_times": {"this_property": ["Our DFT code, r²SCAN DFPT permittivity and Born charges with their ground state (4 atoms, 256 k-points, 256-point k-mesh for the density and further k-points of its own for the field's response): 8 s on 4 vCPUs (AMD EPYC).", "Our DFT code, RPA@r²SCAN dielectric matrix at one q-point with its ground state (4 atoms, 16 k-points, 395 empty bands, 150 eV screening cutoff): 2 s on 4 vCPUs (AMD EPYC).", "Our DFT code, DD-RSH-CAM single point (4 atoms, 256 k-points): 9 s on 16 vCPUs (AMD EPYC).", "Our DFT code, DD-RSH-CAM's screened stand-in single point with band energies (4 atoms, 256 k-points, bands at 2 k-points): 17 s on 16 vCPUs (AMD EPYC).", "Our DFT code, r²SCAN single point (4 atoms, 256 k-points): 3 s on 4 vCPUs (AMD EPYC).", "Our DFT code, HSE06 single point with band energies (4 atoms, 256 k-points, bands at 2 k-points): 15 s on 16 vCPUs (AMD EPYC).", "Our DFT code, r²SCAN single point with band energies (4 atoms, 400 k-points, bands at 4 k-points): 5 s on 4 vCPUs (AMD EPYC).", "Our DFT code, r²SCAN DFPT Γ-point phonons, permittivity and Born charges with their ground state (4 atoms, 256 k-points, 256-point k-mesh for the density and further k-points of its own for the field's response): 12 s on 4 vCPUs (AMD EPYC).", "pydefect, finite-size charge corrections, 38 runs: 2 to 5 s each on 4 vCPUs, summing to 1.9 min.", "Its runs, timed or not, include those on the perfect crystal, and the semilocal search for the defect's structures."]}}